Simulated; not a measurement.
{"formula": "V2MoRu3", "space_group": "P4/mmm", "property": "a calculation that gave no result", "of": {"calculation": "the spins' linear response", "settings": {"transition": "Curie", "functional": "r2SCAN"}}, "method": {"name": "the spins' linear response, for the crystal as relaxed in r²SCAN", "program": "dft"}, "caution": "The crystal's structure or ground state is in some doubt; see the notes after the results.", "structure": {"cell": {"a": 2.903, "c": 9.844}, "sites": [["V", "2g", 0, 0, 0.3397], ["Mo", "1a", 0, 0, 0], ["Ru", "1d", 0.5, 0.5, 0.5], ["Ru", "2h", 0.5, 0.5, 0.1946]], "relaxed_in": "r²SCAN", "starting_structure": "a calculated one from the Alexandria database"}, "ground_state": {"method": "r²SCAN", "program": "dft", "energy_above_hull_meV_per_atom": 77, "magnetic_order": "ferromagnetic", "kind_of_order_is_decided_in_this_method": false}, "notes_on_the_results": {"notes": ["The calculation in r²SCAN gave no ordering temperature. In this calculation the moments die, so there is nothing to couple.", "The remaining notes are on the crystal's structure and ground state.", "The magnetic order is undecided, since the lowest states are too close to rank with confidence. DFT often gives a metal weak moments that the real one lacks, so this one's may not be real."]}, "run_times": {"this_calculation": ["r²SCAN single point (6 atoms, 243 k-points, spin-polarised, light settings): 12 s on 4 vCPUs (Intel Xeon)."]}}